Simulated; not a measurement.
{"material": "amorphous Al₆₅Sc₂₉Si₆ oxide", "family": "silicate, aluminate and oxynitride glasses", "design": {"Al": 65, "Mg": 0, "Sr": 0, "La": 0, "Y": 0, "Sc": 29, "Ta": 0, "Ti": 0, "nitrogen": 0}, "nominal_atomic_percent": {"Al": 25.69, "Sc": 11.46, "Si": 2.37, "O": 60.47}, "method": "A learned potential (a NEP fitted to r²SCAN) cooled 16 melts of about 400 atoms from 3318 K at 7 K/ps in LAMMPS. Anions were kept from pairing in the melts, and any percentage of N in the name is of the anions. The densities and neighbours are the potential's, at 300 K, over the 16 that stayed amorphous. The mean coordination counts the anions around a cation, which lie within 2.4 Å of Al, 2.75 Å of Sc and 2.1 Å of Si. The neighbours are counted in the same way. The rest are means over small cells, which the potential quenched faster. r²SCAN in the DFT code relaxed the atoms without spin, in a cell whose volume the potential had set, and HSE06 was run on the result. A gap lies between a cell's highest filled and lowest empty levels at Γ, so tail and defect states count. The formation energy is from the elements' crystals and O₂ and N₂ molecules, with no correction. The quench is many orders of magnitude faster than any real melt's, and the glass has no hydrogen or pores, so a deposited film may be denser or lighter. This composition may crystallise or unmix when it is really melted.", "check_against_measurements": {"summary": "This method's density was compared with 56 measurements on bulk silicate, aluminate and oxynitride glasses, of which 23 were new after the potential's last refit. It was 4% low on average and 11% low at worst, in the only glass with Ta, and a change between two glasses was off by 3.7% (root mean square). Only one glass had Ti, and every one with nitrogen also had Mg, Sr, Sc, Y or La. The number density is the same quantity over the known mean mass, so it has the same errors. No deposited film was compared, and nor was any gap, formation energy or coordination number.", "properties": {"density": {"bar": "met", "least_change_taken_as_resolved": "8%"}, "number density": {"bar": "met", "least_change_taken_as_resolved": "8%"}}}, "density_g_per_cm3": {"mean": 3.14, "standard_error": 0.01}, "atoms_per_nm3": {"mean": 84.311, "standard_error": 0.263}, "mean_coordination": {"mean": 4.808, "standard_error": 0.011}, "formation_energy_ev_per_atom": {"mean": -3.269, "standard_error": 0.004}, "r2scan_gap_ev": {"mean": 4.37, "standard_error": 0.064}, "hse06_gap_ev": {"mean": 5.502, "standard_error": 0.076}, "each_glass_density_g_per_cm3": [3.073, 3.179, 3.094, 3.156, 3.13, 3.157, 3.128, 3.097, 3.189, 3.189, 3.129, 3.151, 3.134, 3.1, 3.212, 3.121], "neighbours": {"Al": {"O": {"number": 4.431, "distance_angstrom": 1.821}}, "Sc": {"O": {"number": 5.817, "distance_angstrom": 2.165}}, "Si": {"O": {"number": 4.007, "distance_angstrom": 1.633}}}, "small_cells": {"asked": 6, "relaxed": 6, "with_hse06": 6, "whose_relaxation_ended_early": 0, "with_crystalline_order": 0}, "run_times": ["a learned potential's quench at 7 K/ps in LAMMPS, 4 melts to a run, 4 runs (397 to 400 atoms): 3,712 to 4,148 s each on 4 vCPUs (AMD EPYC).", "a learned potential's quench of 6 small cells in LAMMPS (81 atoms): 359 s on 4 vCPUs (AMD EPYC).", "r²SCAN relaxation, 6 runs (81 atoms): 47 to 76 s each on 16 vCPUs (Intel Xeon).", "r²SCAN single point, 6 runs (81 atoms): 9 to 11 s each on 16 vCPUs (Intel Xeon).", "HSE06 single point, 6 runs (81 atoms): 21 to 34 s each on 16 vCPUs (Intel Xeon)."]}